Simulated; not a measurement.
{"formula": "Sr2BiV3O11", "space_group": "P-1", "property": "band gap", "method": {"name": "HSE06, without phonons or spin–orbit coupling, but for the values that name the coupling", "program": "dft"}, "notes": ["The change that spin–orbit coupling makes to the gap is from HSE06 made self-consistent with it.", "Coordinates of k are in the reciprocal axes of the conventional cell."], "structure": {"cell": {"a": 6.984, "b": 7.009, "c": 10.225, "alpha": 98.87, "beta": 95.76, "gamma": 92.54}, "sites": [["Sr", "2i", 0.147, 0.2543, 0.4761], ["Sr", "2i", 0.1583, 0.6079, 0.8646], ["Bi", "2i", 0.3468, 0.076, 0.1406], ["V", "2i", 0.1392, 0.1114, 0.8351], ["V", "2i", 0.3423, 0.7634, 0.5391], ["V", "2i", 0.3683, 0.5769, 0.237], ["O", "2i", 0.0451, 0.0578, 0.2327], ["O", "2i", 0.084, 0.2584, 0.9726], ["O", "2i", 0.1634, 0.4655, 0.2633], ["O", "2i", 0.1861, 0.9139, 0.489], ["O", "2i", 0.2002, 0.2576, 0.7301], ["O", "2i", 0.1998, 0.6041, 0.5986], ["O", "2i", 0.3276, 0.7493, 0.1375], ["O", "2i", 0.3285, 0.9719, 0.8927], ["O", "2i", 0.4686, 0.1264, 0.3506], ["O", "2i", 0.4734, 0.6596, 0.4055], ["O", "2i", 0.4926, 0.4026, 0.1561]], "relaxed_in": "r²SCAN", "starting_structure": "a calculated one from the Materials Project"}, "values": {"band_gap_eV": 4.05, "gap_type": "indirect", "valence_top_at": "zone-boundary point k = (0, 0.5, −0.5)", "conduction_bottom_at": "zone-boundary point k = (0.5, −0.5, 0)", "least_direct_gap_eV": 4.08, "least_direct_gap_at": "zone-boundary point k = (0, 0.5, −0.5)", "band_gap_with_spin_orbit_eV": 3.91, "gap_type_with_spin_orbit": "direct, or nearly so", "least_direct_gap_with_spin_orbit_eV": 3.91}, "ground_state": {"method": "r²SCAN", "program": "dft", "energy_above_hull_meV_per_atom": 0, "band_gap_eV": 3.05, "band_gap_with_spin_orbit_eV": 2.96, "magnetic_order": "none"}, "notes_on_the_results": {"on_the_method": {"known_error": "In our tests on 35 oxides of early transition metals to which it gave over 4 eV, HSE06's gap was always wider than the measured one, mostly an edge of absorption, by 1.0 eV on average."}}, "run_times": {"this_property": ["HSE06 single point with band energies, 2 runs (34 atoms): 36 s (12 k-points, bands at 2 k-points) and 36 s (8 k-points, bands at 1 k-point) on 16 vCPUs (AMD EPYC).", "HSE06+SOC single point with band energies (34 atoms, 8 k-points, bands at 1 k-point): 2.0 min on 32 vCPUs (AMD EPYC).", "Together these used 84 vCPU-minutes."]}}